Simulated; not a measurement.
{"formula": "FeGe", "space_group": "P2_13", "property": "relaxed structure and ground state", "method": {"name": "PBEsol", "program": "dft", "in_general": "The crystal is relaxed with density functional theory in a plane-wave PAW code, using PBEsol, a GGA functional, with spin. DFT starts from a learned potential's guess (PET-MAD or PET-OMat) where that lies near the starting structure, and from the starting structure too where the guess goes far. A few collinear magnetic orders are tried wherever a moment survives, and the relaxation keeps the starting symmetry unless such an order lowers it. All this is at 0 K, for perfectly ordered crystals, without zero-point energy, spin–orbit coupling, a Hubbard U or long-range dispersion forces."}, "values": {"volume_Å3_per_atom": 12.14, "density_g_per_cm3": 8.79, "formation_energy_eV_per_atom": -0.182, "band_gap_eV": 0.0, "magnetic_order": "ferromagnetic", "net_spin_moment_μB_per_formula_unit": 1.02, "largest_atomic_spin_moment_μB": 1.09}, "structure": {"cell": {"a": 4.596}, "sites": [["Fe", "4a", 0.1137, 0.1137, 0.1137], ["Ge", "4a", 0.408, 0.408, 0.408]], "relaxed_in": "PBEsol", "starting_structure": "a measured one from the Crystallography Open Database", "before_relaxation": {"space_group": "P2_13", "cell": {"a": 4.689}, "sites": [["Fe", "4a", 0.115, 0.115, 0.115], ["Ge", "4a", 0.408, 0.408, 0.408]]}}, "measured": ["Measured at an unlisted temperature: a = 4.689 Å (Lebech et al., Journal of Physics: Condensed Matter 1, 6105, 1989; COD 1524803). The relaxed volume is 5.8% smaller. In the measured cell, the relaxed fractional coordinates put every atom within 0.02 Å of its measured place."], "notes_on_the_results": {"notes": ["Relaxed FeGe: space group P2_13, 8 atoms in the primitive cell, 12.14 Å³ per atom, 8.79 g/cm³", "Neighbours: Fe has 7 Ge (1 at 2.34, 3 at 2.40 and 3 at 2.58 Å) and 6 Fe at 2.82 Å. Ge has 7 Fe (1 at 2.34, 3 at 2.40 and 3 at 2.58 Å) and 6 Ge at 2.85 Å.", "Formation energy: −0.182 eV per atom, from hcp Fe (space group P6_3/mmc, antiferromagnetic in PBEsol, unlike the real metal; PBEsol puts this form 37 meV per atom lower than bcc Fe) and Ge (space group Fd-3m).", "Magnetism: ferromagnetic, with a net moment of 1.02 μB per formula unit (μ₀M = 0.487 T). The moments within atomic spheres, whose radii are about 0.4 of each atom's shortest bond and so grow with it, are Fe 1.09, Ge −0.04 μB.", "This is the lowest state found from 14 collinear starts. On the structure relaxed from parallel spins, rougher runs with fewer k-points give the states these energies in meV per Fe, by the share of Fe–Fe pairs that are opposed: parallel, 0; 1/3 at 2.82 Å, 2/3 at 4.19 Å and 1/3 at 4.41 Å, +29; 1/3 at 2.82 Å, 1/3 at 4.19 Å and 2/3 at 4.41 Å, +30; 1/3 at 2.82 Å, 2/3 at 4.19 Å and 2/3 at 4.41 Å (0.6 to 1.0 μB on Fe), +31. With each relaxed and with the full k-points, the best other state lies 24 meV per Fe higher. The list leaves out the state without moments, which lies at +36.", "Band gap (PBEsol): none, so it is a metal. The density of states at the Fermi level, averaged over about 0.1 eV, is 0.78 per eV per atom. Its spin polarisation is 82%, in favour of the minority spin."]}, "run_times": {"this_calculation": ["PBEsol single point, 8 runs: from 8 s (8 atoms, 1,024 k-points) to 70 s (16 atoms, 6×6×6 k-mesh, spin-polarised, light settings) on 4 vCPUs (AMD EPYC), summing to 3.2 min.", "PBEsol single point, 8 runs (16 atoms, spin-polarised): from 10 s (6×6×6 k-mesh, light settings) to 49 s (448 k-points) on 16 vCPUs, summing to 3.1 min.", "PBEsol relaxation, 2 runs (8 atoms, 432 k-points): 9 s (5 steps) and 40 s (spin-polarised, 4 steps) on 4 vCPUs (AMD EPYC).", "PBEsol relaxation, 2 runs (16 atoms, 196 k-points, spin-polarised): 21 s (6 steps) and 1.7 min (7 steps) on 16 vCPUs (AMD EPYC).", "PBEsol single point (8 atoms, 432 k-points, spin-polarised, light settings): 2.4 min on 4 vCPUs (AMD EPYC).", "PBEsol single point, 5 runs (spin-polarised, light settings): from 73 s to 2.9 min (both of those: 16 atoms, 216 k-points) on 16 vCPUs, summing to 8.2 min.", "PBEsol single point with band energies (8 atoms, 1,024 k-points, bands at 121 k-points, spin-polarised): 22 s on 4 vCPUs (AMD EPYC).", "Together these used 4.0 vCPU-hours."]}}